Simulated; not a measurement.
{"formula": "Ti4SiC2Sb", "space_group": "P-6m2", "property": "Bader charges", "method": {"name": "r²SCAN, with Bader's analysis of the density", "program": "our DFT code", "known_error": "In our tests on over 100 crystals, our DFT code's and VASP's mean charges of an element differed by 0.01 e in the median, and by about 0.3 e at most, in perchlorates, where our DFT code's match a calculation with all the electrons."}, "notes": ["A Bader charge is not an oxidation state: in a salt it's usually smaller, and in an alloy it also counts how the atoms share the space.", "Our own script averages the atoms' charges, and gives any maximum of the density on a bond between two like atoms of a non-metal or metalloid to those atoms.", "Electrons between the atoms, as in an electride, count as an atom's unless the density has a maximum there.", "The values leave out spin–orbit coupling."], "structure": {"cell": {"a": 3.141, "c": 12.996}, "sites": [["Ti", "2g", 0, 0, 0.3276], ["Ti", "2h", "1/3", "2/3", 0.1528], ["Si", "1a", 0, 0, 0], ["C", "2i", "2/3", "1/3", 0.2419], ["Sb", "1d", "1/3", "2/3", 0.5]], "relaxed_in": "r²SCAN", "starting_structure": "a calculated one from the Open Quantum Materials Database"}, "values": {"mean_charges_e": {"Ti": 1.52, "Si": -1.09, "C": -2.05, "Sb": -0.9}, "mean_basin_volumes_Å3": {"Ti": 9.4, "Si": 21.5, "C": 13.5, "Sb": 24.9}}, "ground_state": {"method": "r²SCAN", "program": "our DFT code", "energy_above_hull_meV_per_atom": 49, "magnetic_order": "none"}, "run_times": {"this_property": ["Our DFT code, r²SCAN single point with Bader charges (8 atoms, 1,024 k-points): 19 s on 4 vCPUs (AMD EPYC)."]}}